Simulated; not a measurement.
{"material": "C2/m Al₂O₃(100) on P-6m2 WC(10-10)", "what": "A dielectric film's permittivity, and the inverse capacitance of its ideal interface, calculated in r²SCAN+rVV10", "check_against_measurements": "The interface capacitance from this method failed its check against measurements, so it is only an ideal, abrupt interface's and shouldn't be taken for a real device's. On six measured capacitors it did worse than guessing, being about 60 m²/F too low for two of amorphous Al₂O₃, for which sapphire stood in, and from 7 too low to 9 too high for the others. The permittivities were far better than guessing, but also missed the bars that were set beforehand: the static one through a few crystals with soft modes, and the electronic one narrowly.", "cell": {"method": "Both lattices are from r²SCAN+rVV10 in VASP, and the electrode is strained to fit the film. This is the pair's smallest fit, whose faces needn't be those that would grow. The learned potential PET-MAD, with D3's dispersion, relaxed 32 placings and chose the endings and how the two lie. r²SCAN+rVV10 in our DFT code then relaxed the stack to 0.01 eV/Å, within any symmetry that it nearly had, and with the electrode's last 3 Å held where that potential left it. The DFT runs have no spin. It wasn't searched for unstable modes, and nothing tests whether the two would react.", "film": {"bulk_lattice_lengths_A": [11.754, 2.903, 5.61], "atoms": 40, "thickness_between_outer_atoms_A": 21.0, "plane_at_the_interface_before_relaxing": "1 Al and 2 O"}, "electrode": {"bulk_lattice_lengths_A": [2.905, 2.905, 2.833], "atoms": 16, "thickness_between_outer_atoms_A": 8.1, "plane_at_the_interface_before_relaxing": "2 C", "strain_in_the_plane": "−0.1% and −1.0%"}, "shortest_distance_across": "2.07 Å, from the electrode's C to the film's Al"}, "definitions": "The permittivity is along the film's normal. For a film of thickness t, 1/C per area is t/(ε ε₀) plus this one interface's inverse capacitance, and a capacitor's other interface adds its own. t counts from where the film would begin if all its atoms had the density of its middle, and each Å by which that plane is moved into the film adds 11.29/ε m²/F. A negative value only means that the film acts thinner than t. The added oxide thickness is the same quantity in Å of SiO₂. The electrode's imperfect screening is included. A small part of that, the Fermi level's rise within its bands, was worked out from its levels outside the program. Here t counts from 1.04 Å above the electrode's highest atom. Our DFT code's own output counts t from the input's dielectric_boundary, midway between the two sides, and lacks that small part, so it prints another value.", "with_relaxed_ions": {"method": "r²SCAN+rVV10, on 9×5 k-points with 0.15 eV of Gaussian smearing. A charged sheet over the film draws in 3×10¹² electrons per cm², and the values come from a straight line through the potential's change in the film. The ions relax in its field, at 0 K, with the film free along its normal and in shear but clamped in its plane. Constant forces cancel those that the first relaxation left.", "program": "Our DFT code (PAW, 500 eV)", "known_error": "The permittivity was a median of 4% from measurements at room temperature, on 39 crystals, but four of the five measured above 30 came out 18 to 110% too high. The inverse capacitance failed its check, and in trials on about 40 stacks a thicker film, a tighter relaxation or an electrode's finer k-mesh moved it by up to 0.8 m²/F, but for one that then fell into another structure.", "errors_from_the_lines_bend_and_any_leak_alone": {"permittivity": 0.04, "inverse_capacitance_m2_per_F": 0.07}, "static_permittivity": 8.11, "inverse_interface_capacitance_m2_per_F": -1.0, "added_oxide_thickness_A": -0.3}, "with_frozen_ions": {"method": "r²SCAN+rVV10, on 9×5 k-points with 0.15 eV of Gaussian smearing. A charged sheet over the film draws in 3×10¹² electrons per cm², and the values come from a straight line through the potential's change in the film. The ions are frozen.", "program": "Our DFT code (PAW, 500 eV)", "known_error": "The permittivity was 5% too high on average, against 36 measured crystals. This inverse capacitance wasn't compared with measurements. A k-mesh twice as fine moved it by up to 0.3 m²/F on ten electrodes. VASP repeated it within 0.5 on five of the six stacks that had a value in both codes.", "errors_from_the_lines_bend_and_any_leak_alone": {"permittivity": 0.02, "inverse_capacitance_m2_per_F": 0.2}, "electronic_permittivity": 3.02, "inverse_interface_capacitance_m2_per_F": -0.4, "added_oxide_thickness_A": -0.1}, "bulk_crystal": {"method": "The dielectric response of the film's bulk crystal in r²SCAN+rVV10, along the film's normal, at 0 K and in a fixed cell", "program": "our DFT code", "known_error": "Against measurements, the electronic value was 5% too high on average (41 crystals). The static one was a median of 5% off (43), but up to 60% too high where a mode is soft, and over three times too high in rutile.", "pressure_at_this_lattice_GPa": 0.7, "static_permittivity": 8.03, "electronic_permittivity": 3.01}, "structure": {"about": "As relaxed above. The first 40 atoms are the film's.", "cell_in_the_plane_A": [[2.903, 0.0], [0.0, 5.61]], "symbols": "O O Al Al O O Al Al O O O O Al Al O O Al Al O O O O Al Al O O Al Al O O O O Al Al O O Al Al O O W C W C W C W C W C W C W C W C", "positions_A": "1.45 1.14 37.12; 1.45 4.30 37.10; 0.00 5.53 36.86; 1.45 2.71 36.28; 0.00 2.70 35.27; 0.00 5.55 35.05; 1.45 5.52 34.08; 0.00 2.79 33.39; 1.45 3.96 33.30; 1.45 1.45 33.19; 0.00 2.62 31.44; 2.90 0.10 31.32; 1.45 1.29 31.26; 0.00 4.15 30.50; 1.45 4.11 29.52; 1.45 1.40 29.40; 0.00 1.35 28.42; 1.45 4.23 27.65; 0.00 5.41 27.61; 2.90 2.88 27.48; 1.45 4.06 25.73; 1.45 1.53 25.59; 0.00 2.71 25.55; 1.45 5.58 24.78; 0.00 5.53 23.80; 0.00 2.83 23.69; 1.45 2.78 22.71; 0.00 0.05 21.94; 1.45 1.23 21.90; 1.45 4.31 21.76; 0.00 5.49 20.01; 0.00 2.95 19.89; 1.45 4.13 19.84; 0.00 1.41 19.07; 1.45 1.38 18.08; 1.45 4.24 17.98; 0.00 4.22 16.99; 1.45 1.41 16.22; 0.00 2.68 16.12; 0.00 0.13 16.09; 1.45 0.01 6.00; 2.90 1.41 6.74; 0.00 0.01 8.44; 1.45 1.41 9.29; 1.45 0.01 10.97; 0.00 1.41 11.80; 0.00 0.01 13.52; 1.45 1.42 14.15; 1.45 2.82 6.00; 2.90 4.22 6.74; 0.00 2.82 8.44; 1.45 4.22 9.28; 1.45 2.82 10.97; 0.00 4.22 11.79; 0.00 2.82 13.52; 1.45 4.22 14.05"}, "run_times": ["structure search with the learned potential PET-MAD and D3 (56 atoms): 108 s on 16 vCPUs (Intel Xeon).", "r²SCAN+rVV10 relaxation of the stack in our DFT code (56 atoms): 94 s on 16 vCPUs (AMD EPYC).", "r²SCAN+rVV10 gating of the stack with frozen ions in our DFT code (56 atoms): 112 s on 16 vCPUs (AMD EPYC).", "r²SCAN+rVV10 gating of the stack with relaxed ions in our DFT code (56 atoms): 376 s on 16 vCPUs (AMD EPYC).", "r²SCAN+rVV10 dielectric response of the bulk crystal in our DFT code (10 atoms): 61 s on 16 vCPUs (AMD EPYC)."]}